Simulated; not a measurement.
{"formula": "C8H8Br2N4O2Re", "space_group": "C2/c", "property": "effective masses", "method": {"name": "r²SCAN+rVV10 without spin–orbit coupling or phonons, as the bare bands' conductivity masses, averaged over each edge's carriers at 300 K", "program": "The DFT code and BoltzTraP2 26.3.1"}, "notes": ["A carrier's mass is the harmonic mean over directions.", "The distance to the next band is the least at one k-point, among the states within 0.1 eV of the edge.", "A density-of-states mass is that of one band with both spins which would hold as many carriers.", "Spin–orbit coupling on its heavy atoms can change the masses markedly.", "The moments are held in their order, which a real crystal may have lost at 300 K. Another order, even of nearly the same energy, can halve or double a heavy mass.", "Values are capped at 50 mₑ. A heavier mass is only rough, and the interpolation's noise can make it far too light.", "The remaining notes are on the crystal's structure and ground state.", "Without a U, the gap in r²SCAN+rVV10 of a compound with moments on an open d shell can be several times too narrow.", "The magnetic orders were compared without spin–orbit coupling, which is strong on Re, and can change which is lowest.", "r²SCAN+rVV10 can choose the wrong magnetic order, or give one to a crystal that really has none."], "caution": "Some of these results are doubtful; see the notes after them.", "values": {"electron_mass_mₑ": 11, "electron_masses_by_direction_mₑ": {"normal to the ab plane": 4.4, "along a": 35, "along b": "over 50"}, "electron_density_of_states_mass_mₑ": 6.3, "effective_density_of_conduction_states_at_300_K_per_cm3": 4e+20, "conduction_bottom_at": "Γ", "distance_to_the_next_conduction_band_of_its_spin_eV": 0.0, "distance_to_the_conduction_bottom_of_the_other_spin_eV": 2.86, "hole_mass_mₑ": 3.2, "hole_masses_by_direction_mₑ": {"along [10−1]": 1.2, "along b": 8.1, "at 28° from a": 37}, "hole_density_of_states_mass_mₑ": 3.2, "effective_density_of_valence_states_at_300_K_per_cm3": 1.5e+20, "valence_top_at": "Γ", "distance_to_the_next_valence_band_of_its_spin_eV": 0.11, "distance_to_the_valence_top_of_the_other_spin_eV": 0.21}, "structure": {"cell": {"a": 7.303, "b": 13.944, "c": 12.511, "beta": 88.79}, "sites": [["Re", "4e", 0, 0.1335, 0.25], ["C", "8f", 0.0912, 0.3357, 0.3663], ["C", "8f", 0.1281, 0.0296, 0.3126], ["C", "8f", 0.1753, 0.2604, 0.6439], ["C", "8f", 0.2326, 0.3803, 0.4156], ["O", "8f", 0.2, 0.0371, 0.8481], ["N", "8f", 0.1217, 0.1817, 0.5919], ["N", "8f", 0.1506, 0.2477, 0.3289], ["H", "8f", -0.0039, 0.172, 0.5602], ["H", "8f", 0.047, 0.36, 0.1443], ["H", "8f", 0.0876, 0.3212, 0.6591], ["H", "8f", 0.2425, 0.4498, 0.4529], ["Br", "8f", 0.2298, 0.1483, 0.0967]], "relaxed_in": "r²SCAN+rVV10", "starting_structure": "a measured one from the Crystallography Open Database"}, "ground_state": {"method": "r²SCAN+rVV10", "program": "dft", "energy_above_hull_meV_per_atom": 230, "magnetic_order": "ferromagnetic", "kind_of_order_is_decided_in_this_method": false}, "notes_on_the_results": {"notes": ["Electrons, whose edge lies at Γ: 4.41 mₑ normal to the ab plane, 34.7 along a and 68 along b, with a harmonic mean of 11.1. Their density-of-states mass, that of one band with both spins which would hold as many carriers as all their valleys do, is 6.32 mₑ. At the edge's own wavevector, the next band of its spin lies 0.09 eV higher. Among the states within 0.1 eV of the edge, that vertical distance falls to zero. The other spin's edge lies about 2.86 eV higher.", "The gap of these bands, 0.47 eV, is well under HSE06's, 1.29, so their edges may be other states than the real ones, or have other shapes.", "The remaining notes are on the crystal's structure and ground state.", "The magnetic order is undecided, since the lowest states are too close to rank with confidence. The spins lie 7.3 Å or more apart and hardly couple, so they would be paramagnetic at all but the lowest temperatures.", "The gap depends on the order: in r²SCAN+rVV10 and on the same k-points, another state, with opposed spins and no net moment, has a gap that is 0.09 eV wider."], "on_the_method": {"known_error": "We have no test on magnets or on crystals of molecules or on bands as narrow as its electrons' and holes', whose masses depend strongly on the functional, and whose real carriers often hop as small polarons."}}, "run_times": {"this_property": ["r²SCAN+rVV10 single point with band energies, 6 runs (50 atoms, 80 k-points, spin-polarised): from 78 s (bands at 33 k-points) to 9.4 min (bands at 265 k-points) on 16 vCPUs, summing to 19 min.", "BoltzTraP2, band interpolation and Boltzmann transport (50 atoms, 6 bands, 519 irreducible k-points): 21 s on 4 vCPUs (AMD EPYC).", "Together these used 5.2 vCPU-hours."]}}